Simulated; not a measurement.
{"formula": "Ce2PbH2", "space_group": "I4/mmm", "property": "Bader charges", "method": {"name": "r²SCAN, with Bader's analysis of the density", "program": "our DFT code", "known_error": "In our tests on over 100 crystals, our DFT code's and VASP's mean charges of an element differed by 0.01 e in the median, and by about 0.3 e at most, in perchlorates, where our DFT code's match a calculation with all the electrons."}, "notes": ["A Bader charge is not an oxidation state: in a salt it's usually smaller, and in an alloy it also counts how the atoms share the space.", "Our own script averages the atoms' charges, and gives any maximum of the density on a bond between two like atoms of a non-metal or metalloid to those atoms.", "Electrons between the atoms, as in an electride, count as an atom's unless the density has a maximum there.", "The values leave out spin–orbit coupling.", "The remaining notes are on the crystal's structure and ground state.", "r²SCAN leaves the 4f electron of trivalent Ce at the Fermi level, which can make an insulator a metal. A partly filled 4f shell has several states in r²SCAN, and a calculation can end in one that is up to 0.1 eV per atom above the lowest.", "r²SCAN can give a metal moments that are too large, or that the real one lacks, and can choose the wrong order."], "structure": {"cell": {"a": 4.221, "c": 11.173}, "sites": [["Ce", "4e", 0, 0, 0.347], ["Pb", "2a", 0, 0, 0], ["H", "4d", 0, 0.5, 0.25]], "relaxed_in": "r²SCAN", "starting_structure": "a calculated one from the Open Quantum Materials Database"}, "values": {"mean_charges_e": {"Ce": 1.41, "Pb": -1.42, "H": -0.7}, "mean_basin_volumes_Å3": {"Ce": 22.3, "Pb": 38.6, "H": 8.2}}, "ground_state": {"method": "r²SCAN", "program": "our DFT code", "energy_above_hull_meV_per_atom": 0, "magnetic_order": "antiferromagnetic"}, "run_times": {"this_property": ["Our DFT code, r²SCAN single point with Bader charges (10 atoms, 512 k-points, spin-polarised): 24 s on 16 vCPUs (Intel Xeon)."]}}